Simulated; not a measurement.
{"formula": "MnCr2Te6", "space_group": "C2/m", "property": "one free layer's structure and bands, and the energy to peel it off the crystal", "method": {"name": "r²SCAN+rVV10", "program": "dft", "known_error": "Layers with moments or a Hubbard U are all but untested against measurement, and in our tests of r²SCAN+rVV10 on others its exfoliation energies lay within the wide scatter of measurements for three crystals and 35% under the one measurement for a fourth, and of gapless layers only graphene has been compared, whose work function it put 0.3 eV too low."}, "notes": ["Energies are for each Å² that the layer has in the crystal.", "The layer's values leave out spin–orbit coupling.", "The free layer keeps the order of spins that it has within the crystal, and no other was tried.", "r²SCAN can give a metal moments that the real one lacks, so the layer's may be false, and so may the bands that it has with them.", "The shortest contact between the crystal's layers is Te–Te.", "The layer was relaxed with about 14 Å of vacuum between its images, keeping its symmetry, and wasn't tested for distortions or unstable vibrations. Its cell is converged to about 0.3% by its stress, with any steps made between relaxations in fixed cells.", "The space group and the ground state are the bulk crystal's, as are the sizes of the errors in the later notes, though their warnings about the method hold for the layer too.", "The remaining notes are on the crystal's structure and ground state.", "r²SCAN+rVV10 can give a metal moments that are too large, or that the real one lacks, and can choose the wrong order."], "caution": "Some of these results are doubtful; see the notes after them.", "structure": {"free_layer": {"layer_group_in_its_standard_setting": "c2/m11", "cell": {"a": 3.733, "b": 9.797, "gamma": 100.98}, "columns": ["element", "x", "y", "height_Å", "moment_within_its_sphere_μB"], "atoms": [["Mn", 0.0, 0.0, 0.0, 3.39], ["Cr", 0.6693, 0.3385, -0.007, 2.96], ["Cr", 0.3307, 0.6615, 0.007, 2.96], ["Te", 0.222, 0.444, -1.695, -0.18], ["Te", 0.8884, 0.7768, -1.613, -0.18], ["Te", 0.5552, 0.1104, -1.598, -0.18], ["Te", 0.4448, 0.8896, 1.598, -0.18], ["Te", 0.1116, 0.2232, 1.613, -0.18], ["Te", 0.778, 0.556, 1.695, -0.18]], "relaxed_in": "r²SCAN+rVV10"}, "bulk_crystal": {"cell": {"a": 13.903, "b": 3.866, "c": 9.017, "beta": 103.19}, "sites": [["Mn", "2a", 0, 0, 0], ["Cr", "4i", 0.3338, 0, 0.6662], ["Te", "4i", 0.0282, 0, 0.3074], ["Te", "4i", 0.3053, 0, 0.3607], ["Te", "4i", 0.3624, 0, 0.9723]], "relaxed_in": "r²SCAN+rVV10", "starting_structure": "a calculated one from the Alexandria database"}}, "values": {"exfoliation_energy_meV_per_Å2": 25.1, "exfoliation_energy_meV_per_atom": 108, "exfoliation_energy_without_relaxing_the_layer_meV_per_Å2": 31.4, "exfoliation_energy_from_a_better_stacking_meV_per_Å2": 25.5, "layer_band_gap_eV": 0.0, "layer_states_at_fermi_level_per_eV_per_atom": 0.3, "layer_work_function_eV": 5.36, "layer_magnetic_order": "ferromagnetic", "layer_net_moment_μB_per_formula_unit": 8.09, "layer_thickness_between_outermost_nuclei_Å": 3.39, "layer_strain_when_freed_percent": {"least": -4.3, "greatest": -3.4}, "layer_spacing_in_the_crystal_Å": 6.07, "shortest_contact_between_layers_Å": 3.73}, "ground_state": {"method": "r²SCAN+rVV10", "program": "dft", "energy_above_hull_meV_per_atom": 7, "magnetic_order": "ferromagnetic", "kind_of_order_is_decided_in_this_method": false}, "notes_on_the_results": {"notes": ["By an estimate from runs of rigid layers, the crystal would gain 0.4 meV/Å² by sliding its layers to another stacking.", "The layer's energy falls unusually far as it relaxes. That may mean that its electrons have settled in another state than the crystal's, and then its values are false.", "The remaining notes are on the crystal's structure and ground state.", "The magnetic order is undecided, since the lowest states are too close to rank with confidence."]}, "run_times": {"this_property": ["r²SCAN+rVV10 single point, 10 runs (9 atoms, spin-polarised): from 24 s (90 k-points, cell with vacuum) to 89 s (924 k-points) on 16 vCPUs (AMD EPYC), summing to 11 min.", "r²SCAN+rVV10 relaxation in a fixed cell, 7 runs (9 atoms, 84 k-points, spin-polarised, cell with vacuum): from 24 s (4 steps) to 65 s (8 steps) on 16 vCPUs (AMD EPYC), summing to 4.8 min.", "r²SCAN+rVV10 single point with band energies (9 atoms, 90 k-points, bands at 123 k-points, spin-polarised, cell with vacuum): 42 s on 16 vCPUs (AMD EPYC).", "Together these used 4.4 vCPU-hours."]}}